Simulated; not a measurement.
{"formula": "ZrPd2P2", "space_group": "P-3m1", "property": "electric field gradients and quadrupole couplings", "method": {"name": "r²SCAN", "program": "dft", "known_error": "In our tests on 74 crystals, 83 quadrupole couplings of various elements lay typically 10% from the measured ones, and within 25% four times in five, though small ones can be far off."}, "notes": ["The gradients are for atoms at rest. Vzz is the tensor's principal value of largest size. A coupling is the size of eQVzz/h, for the isotope's tabulated quadrupole moment Q (Stone, IAEA, INDC(NDS)-0833, 2021)."], "caution": "Some of these results are doubtful; see the notes after them.", "values": {"sites": {"Zr": {"Vzz_1e21_V_per_m2": 1.03, "asymmetry": 0.0, "Vzz_axis": "along c", "isotope": "91Zr", "quadrupole_coupling_size_MHz": 4.4, "highest_NQR_line_MHz": 1.32}, "Pd": {"Vzz_1e21_V_per_m2": null}, "P": {"Vzz_1e21_V_per_m2": 0.13, "asymmetry": 0.0}}}, "structure": {"cell": {"a": 3.904, "c": 6.272}, "sites": [["Zr", "1a", 0, 0, 0], ["Pd", "2d", "1/3", "2/3", 0.3586], ["P", "2d", "1/3", "2/3", 0.7585]], "relaxed_in": "r²SCAN", "starting_structure": "a calculated one, made by putting other elements into a structure from the Materials Project or the Crystallography Open Database and relaxing it with the learned potential PET-OMat"}, "ground_state": {"method": "r²SCAN", "program": "dft", "energy_above_hull_meV_per_atom": 25, "magnetic_order": "none"}, "notes_on_the_results": {"notes": ["In 10²¹ V/m², Vzz comes out as +2.41 (asymmetry 0.00) at Pd. That isn't given as a value, since it's what is left of large parts that cancel, on which our codes have disagreed.", "At P, a coarser mesh of k-points may change the gradient by up to a quarter, or by 0.04 × 10²¹ V/m² where it is small."]}, "run_times": {"this_property": ["r²SCAN single point with electric field gradients (5 atoms, 5,616 k-points): 7 s on 16 vCPUs (AMD EPYC).", "r²SCAN single point with electric field gradients (5 atoms, 2,560 k-points): 17 s on 4 vCPUs (AMD EPYC).", "Together these used 3.0 vCPU-minutes."]}}